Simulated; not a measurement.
{"series": "XPS shifts: single H atoms in oxygen vacancies in amorphous In–Ga–Zn oxides with In:Ga = 2:1", "what_changes": "Zn's share of the cations, and the rate of cooling where the members' names differ in it", "about": "These values are gathered from the members' own records, and the series may have further members that aren't given here. A pair of members is compared in the methods that have both. The methods disagree on it if two put it in opposite orders, each by more than any stated margin, and it's otherwise too close to tell if one is within that margin. Signs are counted likewise. A percentage is null where the mean size is within the margin. Agreement between methods doesn't show that they're right.", "quantities": [{"quantity": "the mean over a film of the Ga 2p shift of a metal with a share of the trapped electrons at charge −1 (with two electrons trapped on metals), with the hole, in eV", "methods_and_checks": ["Plane-wave PAW DFT in VASP 6.6.1, with the potentials In_d, Ga_d_GW, Zn, O and H, at 450 eV, in a periodic amorphous cell of about 72 metal atoms, made self-consistent at the one k-point (¼, ¼, ¼). Each run begins with a rough one in PBEsol, which in a charged cell gives a BRMIX warning, as it starts from neutral atoms. Every run is a single point at a structure that r²SCAN relaxed in our DFT code, in a cell that a learned potential had quenched. A defect's structure is a minimum from a search about one site. It needn't be the lowest there, nor its charge the stable one. The cell has one defect for about 100 O, and a uniform background cancels any charge. Its O are matched to the perfect film's by the least movement, which also names any vacant site, and a distance from the defect is from the nearest of that site and its H. r²SCAN and LAK are meta-GGAs, and HSE06 is a screened hybrid. A shift is a core electron's binding energy, as XPS sees it, less its element's mean in the perfect cell. An initial-state shift has no hole, and is that of the depth of r²SCAN's 1s level, for the metals too. A shift with the hole comes from the cost in total energy of taking an electron from one atom's O 1s, In 3d, Ga 2p or Zn 2p shell and out of the cell, while the valence electrons relax, without spin, and the atoms and the other core electrons are held. That cost less the 1s level's depth is set against its mean over eight O, or two atoms of that metal, drawn at random from the perfect cell, and the difference is added to the initial-state shift. A defect's cell is aligned with the perfect one on the levels of the half of the atoms that lie furthest from the defect. The atoms described are any hydroxyl's O, the nearest metal to any H on metal and, where electrons are trapped, the nearby metal or pair of metals whose spheres gain most s electrons in r²SCAN. Beside an H, those must also match the metals that hold the electrons in our DFT code. If that leaves no O or no metal, the most changed one is added, which is that within 4 Å whose 1s level the defect moves most, up or down. In, Ga and Zn count as bonded to O within 2.65, 2.35 and 2.5 Å, and to H within 2.45, 2.2 and 2.25, and H to O within 1.3. An initial-state shift can have the wrong sign beside a defect: in our first 450 or so defects, r²SCAN's hole added 0.4 to 1.0 eV at a hydroxyl, and took 0.3 to 1.0 eV from a metal with trapped electrons, 0.2 ± 0.1 from a hydride's metal and 0.1 ± 0.2 from an O beside a vacancy. Beside a charged defect that was alone, with no free carriers, the shifts would be roughly 0.2 eV higher for each positive charge and lower for each negative one, which can be 100% of them, and that isn't added. The few drawn atoms leave the zero of the shifts with a hole unsure by about 0.04 eV, or 8% of a shift of 0.5 eV. In five defects' cells, a cutoff of 600 eV or four k-points moved r²SCAN's shifts by at most 0.01 eV, or 2% of their mean size. Between gases, such shifts were within about 5% of those of PySCF with all electrons, though each metal had only two or three gases. No larger cell was tried, and no second code has repeated a film. Against hydroxyls' measured O 1s shifts in eight crystalline hydroxides and oxyhydroxides, r²SCAN's were 14% (0.16 eV) off on average, mostly too small, which passes our bar of 25%. LAK's and HSE06's were 12% off. In amorphous InGaZnO₄, ZnGa₂O₄ and ZnAl₂O₄, seven separations of O 1s from a metal's line, less the same in that metal's own oxide, were 92% (0.23 eV) off in r²SCAN, which misses that bar, though the sources themselves scatter by 0.1 to 0.3 eV. The shifts of metal–metal bonds in GaSe and InSe had the right sign and were 33% too small, but are too few for a test. No shift at a vacancy or a hydride was checked. Sites with no such form, which can be most of them, give no value. Two sites that lead to one form count once, and a quantity is over those that have it in all its methods. The methods share their atoms, so they can agree on a difference that is only the sample's scatter."], "members": [{"member": "In:Ga:Zn = 2:1:0, cooled at 10 K/ps", "note": "Over 16 values, with a standard error of about 0.04. In 12, the form is shallow in r²SCAN, and may ionise in a larger cell. In 13, the form lies over another that a wider search found at its site. In 16, the form is of a sort that in HSE06 is almost never as stable as charge +1, except in Ga-rich films with no In. In 4, the form leaves a lasting rearrangement of the film. In 1, the form relaxes to another structure in HSE06.", "r²SCAN": -0.56, "LAK": -0.63, "HSE06": -0.61}, {"member": "In:Ga:Zn = 2:1:1, cooled at 10 K/ps", "note": "Over 21 values, with a standard error of about 0.06. In 12, the form lies over another that a wider search found at its site. In 21, the form is of a sort that in HSE06 is almost never as stable as charge +1, except in Ga-rich films with no In. In 13, the form is shallow in r²SCAN, and may ionise in a larger cell. In 2, the form relaxes to another structure in HSE06. In 3, the form leaves a lasting rearrangement of the film.", "r²SCAN": -0.45, "LAK": -0.47, "HSE06": -0.48}, {"member": "In:Ga:Zn = 4:2:3, cooled at 10 K/ps", "note": "Over 5 values, with a standard error of about 0.08. In 4, the form is shallow in r²SCAN, and may ionise in a larger cell. In 2, the form leaves a lasting rearrangement of the film. In 4, the form lies over another that a wider search found at its site. In 5, the form is of a sort that in HSE06 is almost never as stable as charge +1, except in Ga-rich films with no In.", "r²SCAN": -0.5, "LAK": -0.52, "HSE06": -0.55}, {"member": "In:Ga:Zn = 2:1:2, cooled at 10 K/ps", "note": "Over 8 values, with a standard error of about 0.05. In 8, the form is of a sort that in HSE06 is almost never as stable as charge +1, except in Ga-rich films with no In. In 7, the form is shallow in r²SCAN, and may ionise in a larger cell. In 2, the form leaves a lasting rearrangement of the film. In 5, the form lies over another that a wider search found at its site. In 1, the form relaxes to another structure in HSE06.", "r²SCAN": -0.5, "LAK": -0.52, "HSE06": -0.53}, {"member": "In:Ga:Zn = 2:1:3, cooled at 10 K/ps", "note": "Over 6 values, with a standard error of about 0.11. In 1, the form leaves a lasting rearrangement of the film. In 5, the form lies over another that a wider search found at its site. In 6, the form is of a sort that in HSE06 is almost never as stable as charge +1, except in Ga-rich films with no In. In 4, the form is shallow in r²SCAN, and may ionise in a larger cell.", "r²SCAN": -0.6, "LAK": -0.66, "HSE06": -0.66}], "agreement": {"margin": 0.16, "all methods": {"on_each_member's_sign": {"agree": 5, "disagree": 0}, "on_each_pair's_order": {"agree": 0, "disagree": 0}}, "LAK against r²SCAN": {"on_each_member's_sign": {"agree": 5, "disagree": 0}, "on_each_pair's_order": {"agree": 0, "disagree": 0}, "mean_difference": -0.038, "mean_absolute_difference_as_percent_of_the_mean_size": 7.3, "mean_absolute_difference_in_changes_between_members_as_percent_of_their_mean_size": null}, "HSE06 against r²SCAN": {"on_each_member's_sign": {"agree": 5, "disagree": 0}, "on_each_pair's_order": {"agree": 0, "disagree": 0}, "mean_difference": -0.044, "mean_absolute_difference_as_percent_of_the_mean_size": 8.4, "mean_absolute_difference_in_changes_between_members_as_percent_of_their_mean_size": null}}}, {"quantity": "the mean over a film of the Ga 2p shift of the nearest metal to an H on metal at charge +1, with the hole, in eV", "methods_and_checks": ["Plane-wave PAW DFT in VASP 6.6.1, with the potentials In_d, Ga_d_GW, Zn, O and H, at 450 eV, in a periodic amorphous cell of about 72 metal atoms, made self-consistent at the one k-point (¼, ¼, ¼). Each run begins with a rough one in PBEsol, which in a charged cell gives a BRMIX warning, as it starts from neutral atoms. Every run is a single point at a structure that r²SCAN relaxed in our DFT code, in a cell that a learned potential had quenched. A defect's structure is a minimum from a search about one site. It needn't be the lowest there, nor its charge the stable one. The cell has one defect for about 100 O, and a uniform background cancels any charge. Its O are matched to the perfect film's by the least movement, which also names any vacant site, and a distance from the defect is from the nearest of that site and its H. r²SCAN and LAK are meta-GGAs, and HSE06 is a screened hybrid. A shift is a core electron's binding energy, as XPS sees it, less its element's mean in the perfect cell. An initial-state shift has no hole, and is that of the depth of r²SCAN's 1s level, for the metals too. A shift with the hole comes from the cost in total energy of taking an electron from one atom's O 1s, In 3d, Ga 2p or Zn 2p shell and out of the cell, while the valence electrons relax, without spin, and the atoms and the other core electrons are held. That cost less the 1s level's depth is set against its mean over eight O, or two atoms of that metal, drawn at random from the perfect cell, and the difference is added to the initial-state shift. A defect's cell is aligned with the perfect one on the levels of the half of the atoms that lie furthest from the defect. The atoms described are any hydroxyl's O, the nearest metal to any H on metal and, where electrons are trapped, the nearby metal or pair of metals whose spheres gain most s electrons in r²SCAN. Beside an H, those must also match the metals that hold the electrons in our DFT code. If that leaves no O or no metal, the most changed one is added, which is that within 4 Å whose 1s level the defect moves most, up or down. In, Ga and Zn count as bonded to O within 2.65, 2.35 and 2.5 Å, and to H within 2.45, 2.2 and 2.25, and H to O within 1.3. An initial-state shift can have the wrong sign beside a defect: in our first 450 or so defects, r²SCAN's hole added 0.4 to 1.0 eV at a hydroxyl, and took 0.3 to 1.0 eV from a metal with trapped electrons, 0.2 ± 0.1 from a hydride's metal and 0.1 ± 0.2 from an O beside a vacancy. Beside a charged defect that was alone, with no free carriers, the shifts would be roughly 0.2 eV higher for each positive charge and lower for each negative one, which can be 100% of them, and that isn't added. The few drawn atoms leave the zero of the shifts with a hole unsure by about 0.04 eV, or 8% of a shift of 0.5 eV. In five defects' cells, a cutoff of 600 eV or four k-points moved r²SCAN's shifts by at most 0.01 eV, or 2% of their mean size. Between gases, such shifts were within about 5% of those of PySCF with all electrons, though each metal had only two or three gases. No larger cell was tried, and no second code has repeated a film. Against hydroxyls' measured O 1s shifts in eight crystalline hydroxides and oxyhydroxides, r²SCAN's were 14% (0.16 eV) off on average, mostly too small, which passes our bar of 25%. LAK's and HSE06's were 12% off. In amorphous InGaZnO₄, ZnGa₂O₄ and ZnAl₂O₄, seven separations of O 1s from a metal's line, less the same in that metal's own oxide, were 92% (0.23 eV) off in r²SCAN, which misses that bar, though the sources themselves scatter by 0.1 to 0.3 eV. The shifts of metal–metal bonds in GaSe and InSe had the right sign and were 33% too small, but are too few for a test. No shift at a vacancy or a hydride was checked. Sites with no such form, which can be most of them, give no value. Two sites that lead to one form count once, and a quantity is over those that have it in all its methods. The methods share their atoms, so they can agree on a difference that is only the sample's scatter."], "members": [{"member": "In:Ga:Zn = 2:1:0, cooled at 10 K/ps", "note": "Over 14 values, with a standard error of about 0.07. In 4, the form leaves a lasting rearrangement of the film. In 1, the form relaxes to another structure in HSE06.", "r²SCAN": 0.13, "LAK": 0.13, "HSE06": 0.13}, {"member": "In:Ga:Zn = 2:1:1, cooled at 10 K/ps", "note": "Over 8 values, with a standard error of about 0.08.", "r²SCAN": 0.25, "LAK": 0.25, "HSE06": 0.27}, {"member": "In:Ga:Zn = 4:2:3, cooled at 10 K/ps", "note": "Over 7 values, with a standard error of about 0.05. In 1, the form leaves a lasting rearrangement of the film.", "r²SCAN": 0.3, "LAK": 0.31, "HSE06": 0.3}, {"member": "In:Ga:Zn = 2:1:2, cooled at 10 K/ps", "note": "Over 9 values, with a standard error of about 0.04. In 1, the form leaves a lasting rearrangement of the film.", "r²SCAN": 0.33, "LAK": 0.34, "HSE06": 0.34}, {"member": "In:Ga:Zn = 2:1:3, cooled at 10 K/ps", "note": "Over 4 values, with a standard error of about 0.06.", "LAK": 0.23, "HSE06": 0.23}]}, {"quantity": "the mean over a film of the Ga 2p shift of the nearest metal to an H on metal at charge −1 (with two electrons trapped on metals), with the hole, in eV", "methods_and_checks": ["Plane-wave PAW DFT in VASP 6.6.1, with the potentials In_d, Ga_d_GW, Zn, O and H, at 450 eV, in a periodic amorphous cell of about 72 metal atoms, made self-consistent at the one k-point (¼, ¼, ¼). Each run begins with a rough one in PBEsol, which in a charged cell gives a BRMIX warning, as it starts from neutral atoms. Every run is a single point at a structure that r²SCAN relaxed in our DFT code, in a cell that a learned potential had quenched. A defect's structure is a minimum from a search about one site. It needn't be the lowest there, nor its charge the stable one. The cell has one defect for about 100 O, and a uniform background cancels any charge. Its O are matched to the perfect film's by the least movement, which also names any vacant site, and a distance from the defect is from the nearest of that site and its H. r²SCAN and LAK are meta-GGAs, and HSE06 is a screened hybrid. A shift is a core electron's binding energy, as XPS sees it, less its element's mean in the perfect cell. An initial-state shift has no hole, and is that of the depth of r²SCAN's 1s level, for the metals too. A shift with the hole comes from the cost in total energy of taking an electron from one atom's O 1s, In 3d, Ga 2p or Zn 2p shell and out of the cell, while the valence electrons relax, without spin, and the atoms and the other core electrons are held. That cost less the 1s level's depth is set against its mean over eight O, or two atoms of that metal, drawn at random from the perfect cell, and the difference is added to the initial-state shift. A defect's cell is aligned with the perfect one on the levels of the half of the atoms that lie furthest from the defect. The atoms described are any hydroxyl's O, the nearest metal to any H on metal and, where electrons are trapped, the nearby metal or pair of metals whose spheres gain most s electrons in r²SCAN. Beside an H, those must also match the metals that hold the electrons in our DFT code. If that leaves no O or no metal, the most changed one is added, which is that within 4 Å whose 1s level the defect moves most, up or down. In, Ga and Zn count as bonded to O within 2.65, 2.35 and 2.5 Å, and to H within 2.45, 2.2 and 2.25, and H to O within 1.3. An initial-state shift can have the wrong sign beside a defect: in our first 450 or so defects, r²SCAN's hole added 0.4 to 1.0 eV at a hydroxyl, and took 0.3 to 1.0 eV from a metal with trapped electrons, 0.2 ± 0.1 from a hydride's metal and 0.1 ± 0.2 from an O beside a vacancy. Beside a charged defect that was alone, with no free carriers, the shifts would be roughly 0.2 eV higher for each positive charge and lower for each negative one, which can be 100% of them, and that isn't added. The few drawn atoms leave the zero of the shifts with a hole unsure by about 0.04 eV, or 8% of a shift of 0.5 eV. In five defects' cells, a cutoff of 600 eV or four k-points moved r²SCAN's shifts by at most 0.01 eV, or 2% of their mean size. Between gases, such shifts were within about 5% of those of PySCF with all electrons, though each metal had only two or three gases. No larger cell was tried, and no second code has repeated a film. Against hydroxyls' measured O 1s shifts in eight crystalline hydroxides and oxyhydroxides, r²SCAN's were 14% (0.16 eV) off on average, mostly too small, which passes our bar of 25%. LAK's and HSE06's were 12% off. In amorphous InGaZnO₄, ZnGa₂O₄ and ZnAl₂O₄, seven separations of O 1s from a metal's line, less the same in that metal's own oxide, were 92% (0.23 eV) off in r²SCAN, which misses that bar, though the sources themselves scatter by 0.1 to 0.3 eV. The shifts of metal–metal bonds in GaSe and InSe had the right sign and were 33% too small, but are too few for a test. No shift at a vacancy or a hydride was checked. Sites with no such form, which can be most of them, give no value. Two sites that lead to one form count once, and a quantity is over those that have it in all its methods. The methods share their atoms, so they can agree on a difference that is only the sample's scatter."], "members": [{"member": "In:Ga:Zn = 2:1:0, cooled at 10 K/ps", "note": "Over 15 values, with a standard error of about 0.08. In 9, the form lies over another that a wider search found at its site. In 15, the form is of a sort that in HSE06 is almost never as stable as charge +1, except in Ga-rich films with no In. In 10, the form is shallow in r²SCAN, and may ionise in a larger cell. In 2, the form relaxes to another structure in HSE06. In 4, the form leaves a lasting rearrangement of the film.", "LAK": -0.23, "HSE06": -0.24}, {"member": "In:Ga:Zn = 2:1:1, cooled at 10 K/ps", "note": "Over 10 values, with a standard error of about 0.11. In 9, the form is shallow in r²SCAN, and may ionise in a larger cell. In 2, the form leaves a lasting rearrangement of the film. In 8, the form lies over another that a wider search found at its site. In 10, the form is of a sort that in HSE06 is almost never as stable as charge +1, except in Ga-rich films with no In. In 3, the form relaxes to another structure in HSE06.", "r²SCAN": -0.08, "LAK": -0.09, "HSE06": -0.1}, {"member": "In:Ga:Zn = 4:2:3, cooled at 10 K/ps", "note": "Over 8 values, with a standard error of about 0.09. In 8, the form is of a sort that in HSE06 is almost never as stable as charge +1, except in Ga-rich films with no In. In 5, the form lies over another that a wider search found at its site. In 4, the form is shallow in r²SCAN, and may ionise in a larger cell. In 1, the form leaves a lasting rearrangement of the film.", "r²SCAN": 0.05, "LAK": 0.07, "HSE06": 0.04}, {"member": "In:Ga:Zn = 2:1:2, cooled at 10 K/ps", "note": "Over 7 values, with a standard error of about 0.08. In 7, the form is shallow in r²SCAN, and may ionise in a larger cell. In 3, the form leaves a lasting rearrangement of the film. In 3, the form lies over another that a wider search found at its site. In 7, the form is of a sort that in HSE06 is almost never as stable as charge +1, except in Ga-rich films with no In.", "r²SCAN": 0.02, "LAK": 0.01, "HSE06": 0.01}, {"member": "In:Ga:Zn = 2:1:3, cooled at 10 K/ps", "note": "Over 4 values, with a standard error of about 0.10. In 3, the form is shallow in r²SCAN, and may ionise in a larger cell. In 2, the form lies over another that a wider search found at its site. In 4, the form is of a sort that in HSE06 is almost never as stable as charge +1, except in Ga-rich films with no In. In 2, the form leaves a lasting rearrangement of the film. In 1, the form relaxes to another structure in HSE06.", "r²SCAN": -0.04, "LAK": -0.05, "HSE06": -0.06}]}, {"quantity": "the mean over a film of the In 3d shift of a metal with a share of the trapped electrons at charge −1 (with two electrons trapped on metals), with the hole, in eV", "methods_and_checks": ["Plane-wave PAW DFT in VASP 6.6.1, with the potentials In_d, Ga_d_GW, Zn, O and H, at 450 eV, in a periodic amorphous cell of about 72 metal atoms, made self-consistent at the one k-point (¼, ¼, ¼). Each run begins with a rough one in PBEsol, which in a charged cell gives a BRMIX warning, as it starts from neutral atoms. Every run is a single point at a structure that r²SCAN relaxed in our DFT code, in a cell that a learned potential had quenched. A defect's structure is a minimum from a search about one site. It needn't be the lowest there, nor its charge the stable one. The cell has one defect for about 100 O, and a uniform background cancels any charge. Its O are matched to the perfect film's by the least movement, which also names any vacant site, and a distance from the defect is from the nearest of that site and its H. r²SCAN and LAK are meta-GGAs, and HSE06 is a screened hybrid. A shift is a core electron's binding energy, as XPS sees it, less its element's mean in the perfect cell. An initial-state shift has no hole, and is that of the depth of r²SCAN's 1s level, for the metals too. A shift with the hole comes from the cost in total energy of taking an electron from one atom's O 1s, In 3d, Ga 2p or Zn 2p shell and out of the cell, while the valence electrons relax, without spin, and the atoms and the other core electrons are held. That cost less the 1s level's depth is set against its mean over eight O, or two atoms of that metal, drawn at random from the perfect cell, and the difference is added to the initial-state shift. A defect's cell is aligned with the perfect one on the levels of the half of the atoms that lie furthest from the defect. The atoms described are any hydroxyl's O, the nearest metal to any H on metal and, where electrons are trapped, the nearby metal or pair of metals whose spheres gain most s electrons in r²SCAN. Beside an H, those must also match the metals that hold the electrons in our DFT code. If that leaves no O or no metal, the most changed one is added, which is that within 4 Å whose 1s level the defect moves most, up or down. In, Ga and Zn count as bonded to O within 2.65, 2.35 and 2.5 Å, and to H within 2.45, 2.2 and 2.25, and H to O within 1.3. An initial-state shift can have the wrong sign beside a defect: in our first 450 or so defects, r²SCAN's hole added 0.4 to 1.0 eV at a hydroxyl, and took 0.3 to 1.0 eV from a metal with trapped electrons, 0.2 ± 0.1 from a hydride's metal and 0.1 ± 0.2 from an O beside a vacancy. Beside a charged defect that was alone, with no free carriers, the shifts would be roughly 0.2 eV higher for each positive charge and lower for each negative one, which can be 100% of them, and that isn't added. The few drawn atoms leave the zero of the shifts with a hole unsure by about 0.04 eV, or 8% of a shift of 0.5 eV. In five defects' cells, a cutoff of 600 eV or four k-points moved r²SCAN's shifts by at most 0.01 eV, or 2% of their mean size. Between gases, such shifts were within about 5% of those of PySCF with all electrons, though each metal had only two or three gases. No larger cell was tried, and no second code has repeated a film. Against hydroxyls' measured O 1s shifts in eight crystalline hydroxides and oxyhydroxides, r²SCAN's were 14% (0.16 eV) off on average, mostly too small, which passes our bar of 25%. LAK's and HSE06's were 12% off. In amorphous InGaZnO₄, ZnGa₂O₄ and ZnAl₂O₄, seven separations of O 1s from a metal's line, less the same in that metal's own oxide, were 92% (0.23 eV) off in r²SCAN, which misses that bar, though the sources themselves scatter by 0.1 to 0.3 eV. The shifts of metal–metal bonds in GaSe and InSe had the right sign and were 33% too small, but are too few for a test. No shift at a vacancy or a hydride was checked. Sites with no such form, which can be most of them, give no value. Two sites that lead to one form count once, and a quantity is over those that have it in all its methods. The methods share their atoms, so they can agree on a difference that is only the sample's scatter."], "members": [{"member": "In:Ga:Zn = 2:1:0, cooled at 10 K/ps", "note": "Over 26 values, with a standard error of about 0.04. In 16, the form lies over another that a wider search found at its site. In 26, the form is of a sort that in HSE06 is almost never as stable as charge +1, except in Ga-rich films with no In. In 16, the form is shallow in r²SCAN, and may ionise in a larger cell. In 3, the form relaxes to another structure in HSE06. In 7, the form leaves a lasting rearrangement of the film.", "r²SCAN": -0.41, "LAK": -0.42, "HSE06": -0.45}, {"member": "In:Ga:Zn = 2:1:1, cooled at 10 K/ps", "note": "Over 33 values, with a standard error of about 0.04. In 27, the form is shallow in r²SCAN, and may ionise in a larger cell. In 18, the form lies over another that a wider search found at its site. In 33, the form is of a sort that in HSE06 is almost never as stable as charge +1, except in Ga-rich films with no In. In 5, the form leaves a lasting rearrangement of the film. In 1, the form relaxes to another structure in HSE06.", "r²SCAN": -0.49, "LAK": -0.5, "HSE06": -0.55}, {"member": "In:Ga:Zn = 4:2:3, cooled at 10 K/ps", "note": "Over 27 values, with a standard error of about 0.06. In 27, the form is of a sort that in HSE06 is almost never as stable as charge +1, except in Ga-rich films with no In. In 14, the form lies over another that a wider search found at its site. In 17, the form is shallow in r²SCAN, and may ionise in a larger cell. In 1, the form leaves a lasting rearrangement of the film.", "r²SCAN": -0.42, "LAK": -0.44, "HSE06": -0.45}, {"member": "In:Ga:Zn = 2:1:2, cooled at 10 K/ps", "note": "Over 28 values, with a standard error of about 0.04. In 28, the form is of a sort that in HSE06 is almost never as stable as charge +1, except in Ga-rich films with no In. In 18, the form is shallow in r²SCAN, and may ionise in a larger cell. In 4, the form leaves a lasting rearrangement of the film. In 13, the form lies over another that a wider search found at its site. In 1, the form relaxes to another structure in HSE06.", "r²SCAN": -0.31, "LAK": -0.33, "HSE06": -0.37}, {"member": "In:Ga:Zn = 2:1:3, cooled at 10 K/ps", "note": "Over 27 values, with a standard error of about 0.06. In 9, the form leaves a lasting rearrangement of the film. In 8, the form lies over another that a wider search found at its site. In 27, the form is of a sort that in HSE06 is almost never as stable as charge +1, except in Ga-rich films with no In. In 19, the form is shallow in r²SCAN, and may ionise in a larger cell. In 5, the form relaxes to another structure in HSE06.", "r²SCAN": -0.4, "LAK": -0.42, "HSE06": -0.46}], "agreement": {"margin": 0.08, "all methods": {"on_each_member's_sign": {"agree": 5, "disagree": 0}, "on_each_pair's_order": {"agree": 2, "disagree": 0, "too_close_to_tell": 8}}, "LAK against r²SCAN": {"on_each_member's_sign": {"agree": 5, "disagree": 0}, "on_each_pair's_order": {"agree": 4, "disagree": 0, "too_close_to_tell": 6}, "mean_difference": -0.016, "mean_absolute_difference_as_percent_of_the_mean_size": 3.9, "mean_absolute_difference_in_changes_between_members_as_percent_of_their_mean_size": null}, "HSE06 against r²SCAN": {"on_each_member's_sign": {"agree": 5, "disagree": 0}, "on_each_pair's_order": {"agree": 3, "disagree": 0, "too_close_to_tell": 7}, "mean_difference": -0.05, "mean_absolute_difference_as_percent_of_the_mean_size": 12.3, "mean_absolute_difference_in_changes_between_members_as_percent_of_their_mean_size": null}}}, {"quantity": "the mean over a film of the In 3d shift of the nearest metal to an H on metal at charge +1, with the hole, in eV", "methods_and_checks": ["Plane-wave PAW DFT in VASP 6.6.1, with the potentials In_d, Ga_d_GW, Zn, O and H, at 450 eV, in a periodic amorphous cell of about 72 metal atoms, made self-consistent at the one k-point (¼, ¼, ¼). Each run begins with a rough one in PBEsol, which in a charged cell gives a BRMIX warning, as it starts from neutral atoms. Every run is a single point at a structure that r²SCAN relaxed in our DFT code, in a cell that a learned potential had quenched. A defect's structure is a minimum from a search about one site. It needn't be the lowest there, nor its charge the stable one. The cell has one defect for about 100 O, and a uniform background cancels any charge. Its O are matched to the perfect film's by the least movement, which also names any vacant site, and a distance from the defect is from the nearest of that site and its H. r²SCAN and LAK are meta-GGAs, and HSE06 is a screened hybrid. A shift is a core electron's binding energy, as XPS sees it, less its element's mean in the perfect cell. An initial-state shift has no hole, and is that of the depth of r²SCAN's 1s level, for the metals too. A shift with the hole comes from the cost in total energy of taking an electron from one atom's O 1s, In 3d, Ga 2p or Zn 2p shell and out of the cell, while the valence electrons relax, without spin, and the atoms and the other core electrons are held. That cost less the 1s level's depth is set against its mean over eight O, or two atoms of that metal, drawn at random from the perfect cell, and the difference is added to the initial-state shift. A defect's cell is aligned with the perfect one on the levels of the half of the atoms that lie furthest from the defect. The atoms described are any hydroxyl's O, the nearest metal to any H on metal and, where electrons are trapped, the nearby metal or pair of metals whose spheres gain most s electrons in r²SCAN. Beside an H, those must also match the metals that hold the electrons in our DFT code. If that leaves no O or no metal, the most changed one is added, which is that within 4 Å whose 1s level the defect moves most, up or down. In, Ga and Zn count as bonded to O within 2.65, 2.35 and 2.5 Å, and to H within 2.45, 2.2 and 2.25, and H to O within 1.3. An initial-state shift can have the wrong sign beside a defect: in our first 450 or so defects, r²SCAN's hole added 0.4 to 1.0 eV at a hydroxyl, and took 0.3 to 1.0 eV from a metal with trapped electrons, 0.2 ± 0.1 from a hydride's metal and 0.1 ± 0.2 from an O beside a vacancy. Beside a charged defect that was alone, with no free carriers, the shifts would be roughly 0.2 eV higher for each positive charge and lower for each negative one, which can be 100% of them, and that isn't added. The few drawn atoms leave the zero of the shifts with a hole unsure by about 0.04 eV, or 8% of a shift of 0.5 eV. In five defects' cells, a cutoff of 600 eV or four k-points moved r²SCAN's shifts by at most 0.01 eV, or 2% of their mean size. Between gases, such shifts were within about 5% of those of PySCF with all electrons, though each metal had only two or three gases. No larger cell was tried, and no second code has repeated a film. Against hydroxyls' measured O 1s shifts in eight crystalline hydroxides and oxyhydroxides, r²SCAN's were 14% (0.16 eV) off on average, mostly too small, which passes our bar of 25%. LAK's and HSE06's were 12% off. In amorphous InGaZnO₄, ZnGa₂O₄ and ZnAl₂O₄, seven separations of O 1s from a metal's line, less the same in that metal's own oxide, were 92% (0.23 eV) off in r²SCAN, which misses that bar, though the sources themselves scatter by 0.1 to 0.3 eV. The shifts of metal–metal bonds in GaSe and InSe had the right sign and were 33% too small, but are too few for a test. No shift at a vacancy or a hydride was checked. Sites with no such form, which can be most of them, give no value. Two sites that lead to one form count once, and a quantity is over those that have it in all its methods. The methods share their atoms, so they can agree on a difference that is only the sample's scatter."], "members": [{"member": "In:Ga:Zn = 2:1:0, cooled at 10 K/ps", "note": "Over 10 values, with a standard error of about 0.08. In 2, the form leaves a lasting rearrangement of the film.", "LAK": 0.2}, {"member": "In:Ga:Zn = 2:1:1, cooled at 10 K/ps", "note": "Over 9 values, with a standard error of about 0.07. In 3, the form leaves a lasting rearrangement of the film.", "r²SCAN": 0.14, "LAK": 0.14, "HSE06": 0.14}, {"member": "In:Ga:Zn = 4:2:3, cooled at 10 K/ps", "note": "Over 7 values, with a standard error of about 0.13.", "r²SCAN": 0.16, "LAK": 0.15, "HSE06": 0.17}, {"member": "In:Ga:Zn = 2:1:2, cooled at 10 K/ps", "note": "Over 4 values, with a standard error of about 0.10. In 1, the form leaves a lasting rearrangement of the film.", "r²SCAN": 0.09, "LAK": 0.08, "HSE06": 0.07}, {"member": "In:Ga:Zn = 2:1:3, cooled at 10 K/ps", "note": "Over 7 values, with a standard error of about 0.10. In 1, the form leaves a lasting rearrangement of the film."}]}, {"quantity": "the mean over a film of the In 3d shift of the nearest metal to an H on metal at charge −1 (with two electrons trapped on metals), with the hole, in eV", "methods_and_checks": ["Plane-wave PAW DFT in VASP 6.6.1, with the potentials In_d, Ga_d_GW, Zn, O and H, at 450 eV, in a periodic amorphous cell of about 72 metal atoms, made self-consistent at the one k-point (¼, ¼, ¼). Each run begins with a rough one in PBEsol, which in a charged cell gives a BRMIX warning, as it starts from neutral atoms. Every run is a single point at a structure that r²SCAN relaxed in our DFT code, in a cell that a learned potential had quenched. A defect's structure is a minimum from a search about one site. It needn't be the lowest there, nor its charge the stable one. The cell has one defect for about 100 O, and a uniform background cancels any charge. Its O are matched to the perfect film's by the least movement, which also names any vacant site, and a distance from the defect is from the nearest of that site and its H. r²SCAN and LAK are meta-GGAs, and HSE06 is a screened hybrid. A shift is a core electron's binding energy, as XPS sees it, less its element's mean in the perfect cell. An initial-state shift has no hole, and is that of the depth of r²SCAN's 1s level, for the metals too. A shift with the hole comes from the cost in total energy of taking an electron from one atom's O 1s, In 3d, Ga 2p or Zn 2p shell and out of the cell, while the valence electrons relax, without spin, and the atoms and the other core electrons are held. That cost less the 1s level's depth is set against its mean over eight O, or two atoms of that metal, drawn at random from the perfect cell, and the difference is added to the initial-state shift. A defect's cell is aligned with the perfect one on the levels of the half of the atoms that lie furthest from the defect. The atoms described are any hydroxyl's O, the nearest metal to any H on metal and, where electrons are trapped, the nearby metal or pair of metals whose spheres gain most s electrons in r²SCAN. Beside an H, those must also match the metals that hold the electrons in our DFT code. If that leaves no O or no metal, the most changed one is added, which is that within 4 Å whose 1s level the defect moves most, up or down. In, Ga and Zn count as bonded to O within 2.65, 2.35 and 2.5 Å, and to H within 2.45, 2.2 and 2.25, and H to O within 1.3. An initial-state shift can have the wrong sign beside a defect: in our first 450 or so defects, r²SCAN's hole added 0.4 to 1.0 eV at a hydroxyl, and took 0.3 to 1.0 eV from a metal with trapped electrons, 0.2 ± 0.1 from a hydride's metal and 0.1 ± 0.2 from an O beside a vacancy. Beside a charged defect that was alone, with no free carriers, the shifts would be roughly 0.2 eV higher for each positive charge and lower for each negative one, which can be 100% of them, and that isn't added. The few drawn atoms leave the zero of the shifts with a hole unsure by about 0.04 eV, or 8% of a shift of 0.5 eV. In five defects' cells, a cutoff of 600 eV or four k-points moved r²SCAN's shifts by at most 0.01 eV, or 2% of their mean size. Between gases, such shifts were within about 5% of those of PySCF with all electrons, though each metal had only two or three gases. No larger cell was tried, and no second code has repeated a film. Against hydroxyls' measured O 1s shifts in eight crystalline hydroxides and oxyhydroxides, r²SCAN's were 14% (0.16 eV) off on average, mostly too small, which passes our bar of 25%. LAK's and HSE06's were 12% off. In amorphous InGaZnO₄, ZnGa₂O₄ and ZnAl₂O₄, seven separations of O 1s from a metal's line, less the same in that metal's own oxide, were 92% (0.23 eV) off in r²SCAN, which misses that bar, though the sources themselves scatter by 0.1 to 0.3 eV. The shifts of metal–metal bonds in GaSe and InSe had the right sign and were 33% too small, but are too few for a test. No shift at a vacancy or a hydride was checked. Sites with no such form, which can be most of them, give no value. Two sites that lead to one form count once, and a quantity is over those that have it in all its methods. The methods share their atoms, so they can agree on a difference that is only the sample's scatter."], "members": [{"member": "In:Ga:Zn = 2:1:0, cooled at 10 K/ps", "note": "Over 8 values, with a standard error of about 0.13. In 6, the form is shallow in r²SCAN, and may ionise in a larger cell. In 6, the form lies over another that a wider search found at its site. In 8, the form is of a sort that in HSE06 is almost never as stable as charge +1, except in Ga-rich films with no In. In 3, the form leaves a lasting rearrangement of the film.", "r²SCAN": -0.11, "LAK": -0.11, "HSE06": -0.13}, {"member": "In:Ga:Zn = 2:1:1, cooled at 10 K/ps", "note": "Over 10 values, with a standard error of about 0.06. In 7, the form is shallow in r²SCAN, and may ionise in a larger cell. In 4, the form lies over another that a wider search found at its site. In 10, the form is of a sort that in HSE06 is almost never as stable as charge +1, except in Ga-rich films with no In. In 2, the form leaves a lasting rearrangement of the film.", "r²SCAN": -0.13, "LAK": -0.13, "HSE06": -0.15}, {"member": "In:Ga:Zn = 4:2:3, cooled at 10 K/ps", "note": "Over 6 values, with a standard error of about 0.12. In 5, the form is shallow in r²SCAN, and may ionise in a larger cell. In 1, the form leaves a lasting rearrangement of the film. In 3, the form lies over another that a wider search found at its site. In 6, the form is of a sort that in HSE06 is almost never as stable as charge +1, except in Ga-rich films with no In.", "r²SCAN": 0.13, "LAK": 0.13, "HSE06": 0.13}, {"member": "In:Ga:Zn = 2:1:2, cooled at 10 K/ps", "note": "Over 10 values, with a standard error of about 0.06. In 10, the form is of a sort that in HSE06 is almost never as stable as charge +1, except in Ga-rich films with no In. In 8, the form is shallow in r²SCAN, and may ionise in a larger cell. In 2, the form leaves a lasting rearrangement of the film. In 6, the form lies over another that a wider search found at its site. In 1, the form relaxes to another structure in HSE06.", "r²SCAN": -0.11, "LAK": -0.13, "HSE06": -0.13}, {"member": "In:Ga:Zn = 2:1:3, cooled at 10 K/ps", "note": "Over 8 values, with a standard error of about 0.14. In 6, the form is shallow in r²SCAN, and may ionise in a larger cell. In 8, the form is of a sort that in HSE06 is almost never as stable as charge +1, except in Ga-rich films with no In. In 1, the form relaxes to another structure in HSE06. In 2, the form leaves a lasting rearrangement of the film. In 4, the form lies over another that a wider search found at its site.", "r²SCAN": -0.15, "LAK": -0.16, "HSE06": -0.17}], "agreement": {"margin": 0.2, "all methods": {"on_each_member's_sign": {"agree": 0, "disagree": 0, "too_close_to_tell": 5}, "on_each_pair's_order": {"agree": 4, "disagree": 0, "too_close_to_tell": 6}}, "LAK against r²SCAN": {"on_each_member's_sign": {"agree": 0, "disagree": 0, "too_close_to_tell": 5}, "on_each_pair's_order": {"agree": 4, "disagree": 0, "too_close_to_tell": 6}, "mean_difference": -0.006, "mean_absolute_difference_as_percent_of_the_mean_size": null, "mean_absolute_difference_in_changes_between_members_as_percent_of_their_mean_size": null}, "HSE06 against r²SCAN": {"on_each_member's_sign": {"agree": 0, "disagree": 0, "too_close_to_tell": 5}, "on_each_pair's_order": {"agree": 4, "disagree": 0, "too_close_to_tell": 6}, "mean_difference": -0.016, "mean_absolute_difference_as_percent_of_the_mean_size": null, "mean_absolute_difference_in_changes_between_members_as_percent_of_their_mean_size": null}}}, {"quantity": "the mean over a film of the O 1s shift of the most changed O within 4 Å at charge +1, with the hole, in eV", "methods_and_checks": ["Plane-wave PAW DFT in VASP 6.6.1, with the potentials In_d, Ga_d_GW, Zn, O and H, at 450 eV, in a periodic amorphous cell of about 72 metal atoms, made self-consistent at the one k-point (¼, ¼, ¼). Each run begins with a rough one in PBEsol, which in a charged cell gives a BRMIX warning, as it starts from neutral atoms. Every run is a single point at a structure that r²SCAN relaxed in our DFT code, in a cell that a learned potential had quenched. A defect's structure is a minimum from a search about one site. It needn't be the lowest there, nor its charge the stable one. The cell has one defect for about 100 O, and a uniform background cancels any charge. Its O are matched to the perfect film's by the least movement, which also names any vacant site, and a distance from the defect is from the nearest of that site and its H. r²SCAN and LAK are meta-GGAs, and HSE06 is a screened hybrid. A shift is a core electron's binding energy, as XPS sees it, less its element's mean in the perfect cell. An initial-state shift has no hole, and is that of the depth of r²SCAN's 1s level, for the metals too. A shift with the hole comes from the cost in total energy of taking an electron from one atom's O 1s, In 3d, Ga 2p or Zn 2p shell and out of the cell, while the valence electrons relax, without spin, and the atoms and the other core electrons are held. That cost less the 1s level's depth is set against its mean over eight O, or two atoms of that metal, drawn at random from the perfect cell, and the difference is added to the initial-state shift. A defect's cell is aligned with the perfect one on the levels of the half of the atoms that lie furthest from the defect. The atoms described are any hydroxyl's O, the nearest metal to any H on metal and, where electrons are trapped, the nearby metal or pair of metals whose spheres gain most s electrons in r²SCAN. Beside an H, those must also match the metals that hold the electrons in our DFT code. If that leaves no O or no metal, the most changed one is added, which is that within 4 Å whose 1s level the defect moves most, up or down. In, Ga and Zn count as bonded to O within 2.65, 2.35 and 2.5 Å, and to H within 2.45, 2.2 and 2.25, and H to O within 1.3. An initial-state shift can have the wrong sign beside a defect: in our first 450 or so defects, r²SCAN's hole added 0.4 to 1.0 eV at a hydroxyl, and took 0.3 to 1.0 eV from a metal with trapped electrons, 0.2 ± 0.1 from a hydride's metal and 0.1 ± 0.2 from an O beside a vacancy. Beside a charged defect that was alone, with no free carriers, the shifts would be roughly 0.2 eV higher for each positive charge and lower for each negative one, which can be 100% of them, and that isn't added. The few drawn atoms leave the zero of the shifts with a hole unsure by about 0.04 eV, or 8% of a shift of 0.5 eV. In five defects' cells, a cutoff of 600 eV or four k-points moved r²SCAN's shifts by at most 0.01 eV, or 2% of their mean size. Between gases, such shifts were within about 5% of those of PySCF with all electrons, though each metal had only two or three gases. No larger cell was tried, and no second code has repeated a film. Against hydroxyls' measured O 1s shifts in eight crystalline hydroxides and oxyhydroxides, r²SCAN's were 14% (0.16 eV) off on average, mostly too small, which passes our bar of 25%. LAK's and HSE06's were 12% off. In amorphous InGaZnO₄, ZnGa₂O₄ and ZnAl₂O₄, seven separations of O 1s from a metal's line, less the same in that metal's own oxide, were 92% (0.23 eV) off in r²SCAN, which misses that bar, though the sources themselves scatter by 0.1 to 0.3 eV. The shifts of metal–metal bonds in GaSe and InSe had the right sign and were 33% too small, but are too few for a test. No shift at a vacancy or a hydride was checked. Sites with no such form, which can be most of them, give no value. Two sites that lead to one form count once, and a quantity is over those that have it in all its methods. The methods share their atoms, so they can agree on a difference that is only the sample's scatter."], "members": [{"member": "In:Ga:Zn = 2:1:0, cooled at 10 K/ps", "note": "Over 24 values, with a standard error of about 0.08. In 6, the form leaves a lasting rearrangement of the film. In 1, the form relaxes to another structure in HSE06.", "r²SCAN": 0.15, "LAK": 0.15, "HSE06": 0.15}, {"member": "In:Ga:Zn = 2:1:1, cooled at 10 K/ps", "note": "Over 24 values, with a standard error of about 0.08. In 4, the form leaves a lasting rearrangement of the film.", "r²SCAN": 0.26, "LAK": 0.26, "HSE06": 0.26}, {"member": "In:Ga:Zn = 4:2:3, cooled at 10 K/ps", "note": "Over 18 values, with a standard error of about 0.08. In 2, the form leaves a lasting rearrangement of the film.", "HSE06": 0.2}, {"member": "In:Ga:Zn = 2:1:2, cooled at 10 K/ps", "note": "Over 21 values, with a standard error of about 0.08. In 4, the form leaves a lasting rearrangement of the film. In 1, the form lies over another that a wider search found at its site.", "r²SCAN": 0.11, "LAK": 0.12, "HSE06": 0.11}, {"member": "In:Ga:Zn = 2:1:3, cooled at 10 K/ps", "note": "Over 21 values, with a standard error of about 0.09. In 2, the form leaves a lasting rearrangement of the film.", "r²SCAN": 0.1, "LAK": 0.1, "HSE06": 0.11}]}, {"quantity": "the mean over a film of the O 1s shift of the most changed O within 4 Å at charge −1 (with two electrons trapped on metals), with the hole, in eV", "methods_and_checks": ["Plane-wave PAW DFT in VASP 6.6.1, with the potentials In_d, Ga_d_GW, Zn, O and H, at 450 eV, in a periodic amorphous cell of about 72 metal atoms, made self-consistent at the one k-point (¼, ¼, ¼). Each run begins with a rough one in PBEsol, which in a charged cell gives a BRMIX warning, as it starts from neutral atoms. Every run is a single point at a structure that r²SCAN relaxed in our DFT code, in a cell that a learned potential had quenched. A defect's structure is a minimum from a search about one site. It needn't be the lowest there, nor its charge the stable one. The cell has one defect for about 100 O, and a uniform background cancels any charge. Its O are matched to the perfect film's by the least movement, which also names any vacant site, and a distance from the defect is from the nearest of that site and its H. r²SCAN and LAK are meta-GGAs, and HSE06 is a screened hybrid. A shift is a core electron's binding energy, as XPS sees it, less its element's mean in the perfect cell. An initial-state shift has no hole, and is that of the depth of r²SCAN's 1s level, for the metals too. A shift with the hole comes from the cost in total energy of taking an electron from one atom's O 1s, In 3d, Ga 2p or Zn 2p shell and out of the cell, while the valence electrons relax, without spin, and the atoms and the other core electrons are held. That cost less the 1s level's depth is set against its mean over eight O, or two atoms of that metal, drawn at random from the perfect cell, and the difference is added to the initial-state shift. A defect's cell is aligned with the perfect one on the levels of the half of the atoms that lie furthest from the defect. The atoms described are any hydroxyl's O, the nearest metal to any H on metal and, where electrons are trapped, the nearby metal or pair of metals whose spheres gain most s electrons in r²SCAN. Beside an H, those must also match the metals that hold the electrons in our DFT code. If that leaves no O or no metal, the most changed one is added, which is that within 4 Å whose 1s level the defect moves most, up or down. In, Ga and Zn count as bonded to O within 2.65, 2.35 and 2.5 Å, and to H within 2.45, 2.2 and 2.25, and H to O within 1.3. An initial-state shift can have the wrong sign beside a defect: in our first 450 or so defects, r²SCAN's hole added 0.4 to 1.0 eV at a hydroxyl, and took 0.3 to 1.0 eV from a metal with trapped electrons, 0.2 ± 0.1 from a hydride's metal and 0.1 ± 0.2 from an O beside a vacancy. Beside a charged defect that was alone, with no free carriers, the shifts would be roughly 0.2 eV higher for each positive charge and lower for each negative one, which can be 100% of them, and that isn't added. The few drawn atoms leave the zero of the shifts with a hole unsure by about 0.04 eV, or 8% of a shift of 0.5 eV. In five defects' cells, a cutoff of 600 eV or four k-points moved r²SCAN's shifts by at most 0.01 eV, or 2% of their mean size. Between gases, such shifts were within about 5% of those of PySCF with all electrons, though each metal had only two or three gases. No larger cell was tried, and no second code has repeated a film. Against hydroxyls' measured O 1s shifts in eight crystalline hydroxides and oxyhydroxides, r²SCAN's were 14% (0.16 eV) off on average, mostly too small, which passes our bar of 25%. LAK's and HSE06's were 12% off. In amorphous InGaZnO₄, ZnGa₂O₄ and ZnAl₂O₄, seven separations of O 1s from a metal's line, less the same in that metal's own oxide, were 92% (0.23 eV) off in r²SCAN, which misses that bar, though the sources themselves scatter by 0.1 to 0.3 eV. The shifts of metal–metal bonds in GaSe and InSe had the right sign and were 33% too small, but are too few for a test. No shift at a vacancy or a hydride was checked. Sites with no such form, which can be most of them, give no value. Two sites that lead to one form count once, and a quantity is over those that have it in all its methods. The methods share their atoms, so they can agree on a difference that is only the sample's scatter."], "members": [{"member": "In:Ga:Zn = 2:1:0, cooled at 10 K/ps", "note": "Over 23 values, with a standard error of about 0.09. In 15, the form lies over another that a wider search found at its site. In 23, the form is of a sort that in HSE06 is almost never as stable as charge +1, except in Ga-rich films with no In. In 16, the form is shallow in r²SCAN, and may ionise in a larger cell. In 2, the form relaxes to another structure in HSE06. In 7, the form leaves a lasting rearrangement of the film.", "r²SCAN": -0.16, "LAK": -0.17}, {"member": "In:Ga:Zn = 2:1:1, cooled at 10 K/ps", "note": "Over 34 values, with a standard error of about 0.08. In 26, the form is shallow in r²SCAN, and may ionise in a larger cell. In 21, the form lies over another that a wider search found at its site. In 34, the form is of a sort that in HSE06 is almost never as stable as charge +1, except in Ga-rich films with no In. In 6, the form leaves a lasting rearrangement of the film. In 3, the form relaxes to another structure in HSE06.", "r²SCAN": -0.25, "LAK": -0.27, "HSE06": -0.27}, {"member": "In:Ga:Zn = 4:2:3, cooled at 10 K/ps", "note": "Over 23 values, with a standard error of about 0.11. In 23, the form is of a sort that in HSE06 is almost never as stable as charge +1, except in Ga-rich films with no In. In 14, the form lies over another that a wider search found at its site. In 16, the form is shallow in r²SCAN, and may ionise in a larger cell. In 2, the form leaves a lasting rearrangement of the film.", "r²SCAN": -0.48, "LAK": -0.5, "HSE06": -0.51}, {"member": "In:Ga:Zn = 2:1:2, cooled at 10 K/ps", "note": "Over 25 values, with a standard error of about 0.11. In 25, the form is of a sort that in HSE06 is almost never as stable as charge +1, except in Ga-rich films with no In. In 18, the form is shallow in r²SCAN, and may ionise in a larger cell. In 5, the form leaves a lasting rearrangement of the film. In 12, the form lies over another that a wider search found at its site. In 1, the form relaxes to another structure in HSE06.", "r²SCAN": -0.14, "LAK": -0.15, "HSE06": -0.15}, {"member": "In:Ga:Zn = 2:1:3, cooled at 10 K/ps", "note": "Over 25 values, with a standard error of about 0.09. In 7, the form leaves a lasting rearrangement of the film. In 11, the form lies over another that a wider search found at its site. In 25, the form is of a sort that in HSE06 is almost never as stable as charge +1, except in Ga-rich films with no In. In 19, the form is shallow in r²SCAN, and may ionise in a larger cell. In 3, the form relaxes to another structure in HSE06.", "r²SCAN": -0.33, "LAK": -0.34, "HSE06": -0.35}]}, {"quantity": "the mean over a film of the change from the perfect film in the mean initial-state shift of the O within 4 Å of the defect at charge +1, in eV", "methods_and_checks": ["Plane-wave PAW DFT in VASP 6.6.1, with the potentials In_d, Ga_d_GW, Zn, O and H, at 450 eV, in a periodic amorphous cell of about 72 metal atoms, made self-consistent at the one k-point (¼, ¼, ¼). Each run begins with a rough one in PBEsol, which in a charged cell gives a BRMIX warning, as it starts from neutral atoms. Every run is a single point at a structure that r²SCAN relaxed in our DFT code, in a cell that a learned potential had quenched. A defect's structure is a minimum from a search about one site. It needn't be the lowest there, nor its charge the stable one. The cell has one defect for about 100 O, and a uniform background cancels any charge. Its O are matched to the perfect film's by the least movement, which also names any vacant site, and a distance from the defect is from the nearest of that site and its H. r²SCAN and LAK are meta-GGAs, and HSE06 is a screened hybrid. A shift is a core electron's binding energy, as XPS sees it, less its element's mean in the perfect cell. An initial-state shift has no hole, and is that of the depth of r²SCAN's 1s level, for the metals too. A shift with the hole comes from the cost in total energy of taking an electron from one atom's O 1s, In 3d, Ga 2p or Zn 2p shell and out of the cell, while the valence electrons relax, without spin, and the atoms and the other core electrons are held. That cost less the 1s level's depth is set against its mean over eight O, or two atoms of that metal, drawn at random from the perfect cell, and the difference is added to the initial-state shift. A defect's cell is aligned with the perfect one on the levels of the half of the atoms that lie furthest from the defect. The atoms described are any hydroxyl's O, the nearest metal to any H on metal and, where electrons are trapped, the nearby metal or pair of metals whose spheres gain most s electrons in r²SCAN. Beside an H, those must also match the metals that hold the electrons in our DFT code. If that leaves no O or no metal, the most changed one is added, which is that within 4 Å whose 1s level the defect moves most, up or down. In, Ga and Zn count as bonded to O within 2.65, 2.35 and 2.5 Å, and to H within 2.45, 2.2 and 2.25, and H to O within 1.3. An initial-state shift can have the wrong sign beside a defect: in our first 450 or so defects, r²SCAN's hole added 0.4 to 1.0 eV at a hydroxyl, and took 0.3 to 1.0 eV from a metal with trapped electrons, 0.2 ± 0.1 from a hydride's metal and 0.1 ± 0.2 from an O beside a vacancy. Beside a charged defect that was alone, with no free carriers, the shifts would be roughly 0.2 eV higher for each positive charge and lower for each negative one, which can be 100% of them, and that isn't added. The few drawn atoms leave the zero of the shifts with a hole unsure by about 0.04 eV, or 8% of a shift of 0.5 eV. In five defects' cells, a cutoff of 600 eV or four k-points moved r²SCAN's shifts by at most 0.01 eV, or 2% of their mean size. Between gases, such shifts were within about 5% of those of PySCF with all electrons, though each metal had only two or three gases. No larger cell was tried, and no second code has repeated a film. Against hydroxyls' measured O 1s shifts in eight crystalline hydroxides and oxyhydroxides, r²SCAN's were 14% (0.16 eV) off on average, mostly too small, which passes our bar of 25%. LAK's and HSE06's were 12% off. In amorphous InGaZnO₄, ZnGa₂O₄ and ZnAl₂O₄, seven separations of O 1s from a metal's line, less the same in that metal's own oxide, were 92% (0.23 eV) off in r²SCAN, which misses that bar, though the sources themselves scatter by 0.1 to 0.3 eV. The shifts of metal–metal bonds in GaSe and InSe had the right sign and were 33% too small, but are too few for a test. No shift at a vacancy or a hydride was checked. Sites with no such form, which can be most of them, give no value. Two sites that lead to one form count once, and a quantity is over those that have it in all its methods. The methods share their atoms, so they can agree on a difference that is only the sample's scatter."], "members": [{"member": "In:Ga:Zn = 2:1:0, cooled at 10 K/ps", "note": "Over 24 values, with a standard error of about 0.02. In 6, the form leaves a lasting rearrangement of the film. In 1, the form relaxes to another structure in HSE06.", "r²SCAN": 0.09}, {"member": "In:Ga:Zn = 2:1:1, cooled at 10 K/ps", "note": "Over 24 values, with a standard error of about 0.02. In 4, the form leaves a lasting rearrangement of the film.", "r²SCAN": 0.11}, {"member": "In:Ga:Zn = 4:2:3, cooled at 10 K/ps", "note": "Over 18 values, with a standard error of about 0.02. In 2, the form leaves a lasting rearrangement of the film.", "r²SCAN": 0.13}, {"member": "In:Ga:Zn = 2:1:2, cooled at 10 K/ps", "note": "Over 21 values, with a standard error of about 0.02. In 4, the form leaves a lasting rearrangement of the film. In 1, the form lies over another that a wider search found at its site.", "r²SCAN": 0.11}, {"member": "In:Ga:Zn = 2:1:3, cooled at 10 K/ps", "note": "Over 21 values, with a standard error of about 0.02. In 2, the form leaves a lasting rearrangement of the film.", "r²SCAN": 0.12}]}, {"quantity": "the mean over a film of the change from the perfect film in the mean initial-state shift of the O within 4 Å of the defect at charge −1 (with two electrons trapped on metals), in eV", "methods_and_checks": ["Plane-wave PAW DFT in VASP 6.6.1, with the potentials In_d, Ga_d_GW, Zn, O and H, at 450 eV, in a periodic amorphous cell of about 72 metal atoms, made self-consistent at the one k-point (¼, ¼, ¼). Each run begins with a rough one in PBEsol, which in a charged cell gives a BRMIX warning, as it starts from neutral atoms. Every run is a single point at a structure that r²SCAN relaxed in our DFT code, in a cell that a learned potential had quenched. A defect's structure is a minimum from a search about one site. It needn't be the lowest there, nor its charge the stable one. The cell has one defect for about 100 O, and a uniform background cancels any charge. Its O are matched to the perfect film's by the least movement, which also names any vacant site, and a distance from the defect is from the nearest of that site and its H. r²SCAN and LAK are meta-GGAs, and HSE06 is a screened hybrid. A shift is a core electron's binding energy, as XPS sees it, less its element's mean in the perfect cell. An initial-state shift has no hole, and is that of the depth of r²SCAN's 1s level, for the metals too. A shift with the hole comes from the cost in total energy of taking an electron from one atom's O 1s, In 3d, Ga 2p or Zn 2p shell and out of the cell, while the valence electrons relax, without spin, and the atoms and the other core electrons are held. That cost less the 1s level's depth is set against its mean over eight O, or two atoms of that metal, drawn at random from the perfect cell, and the difference is added to the initial-state shift. A defect's cell is aligned with the perfect one on the levels of the half of the atoms that lie furthest from the defect. The atoms described are any hydroxyl's O, the nearest metal to any H on metal and, where electrons are trapped, the nearby metal or pair of metals whose spheres gain most s electrons in r²SCAN. Beside an H, those must also match the metals that hold the electrons in our DFT code. If that leaves no O or no metal, the most changed one is added, which is that within 4 Å whose 1s level the defect moves most, up or down. In, Ga and Zn count as bonded to O within 2.65, 2.35 and 2.5 Å, and to H within 2.45, 2.2 and 2.25, and H to O within 1.3. An initial-state shift can have the wrong sign beside a defect: in our first 450 or so defects, r²SCAN's hole added 0.4 to 1.0 eV at a hydroxyl, and took 0.3 to 1.0 eV from a metal with trapped electrons, 0.2 ± 0.1 from a hydride's metal and 0.1 ± 0.2 from an O beside a vacancy. Beside a charged defect that was alone, with no free carriers, the shifts would be roughly 0.2 eV higher for each positive charge and lower for each negative one, which can be 100% of them, and that isn't added. The few drawn atoms leave the zero of the shifts with a hole unsure by about 0.04 eV, or 8% of a shift of 0.5 eV. In five defects' cells, a cutoff of 600 eV or four k-points moved r²SCAN's shifts by at most 0.01 eV, or 2% of their mean size. Between gases, such shifts were within about 5% of those of PySCF with all electrons, though each metal had only two or three gases. No larger cell was tried, and no second code has repeated a film. Against hydroxyls' measured O 1s shifts in eight crystalline hydroxides and oxyhydroxides, r²SCAN's were 14% (0.16 eV) off on average, mostly too small, which passes our bar of 25%. LAK's and HSE06's were 12% off. In amorphous InGaZnO₄, ZnGa₂O₄ and ZnAl₂O₄, seven separations of O 1s from a metal's line, less the same in that metal's own oxide, were 92% (0.23 eV) off in r²SCAN, which misses that bar, though the sources themselves scatter by 0.1 to 0.3 eV. The shifts of metal–metal bonds in GaSe and InSe had the right sign and were 33% too small, but are too few for a test. No shift at a vacancy or a hydride was checked. Sites with no such form, which can be most of them, give no value. Two sites that lead to one form count once, and a quantity is over those that have it in all its methods. The methods share their atoms, so they can agree on a difference that is only the sample's scatter."], "members": [{"member": "In:Ga:Zn = 2:1:0, cooled at 10 K/ps", "note": "Over 23 values, with a standard error of about 0.03. In 15, the form lies over another that a wider search found at its site. In 23, the form is of a sort that in HSE06 is almost never as stable as charge +1, except in Ga-rich films with no In. In 16, the form is shallow in r²SCAN, and may ionise in a larger cell. In 2, the form relaxes to another structure in HSE06. In 7, the form leaves a lasting rearrangement of the film.", "r²SCAN": -0.04}, {"member": "In:Ga:Zn = 2:1:1, cooled at 10 K/ps", "note": "Over 34 values, with a standard error of about 0.02. In 26, the form is shallow in r²SCAN, and may ionise in a larger cell. In 21, the form lies over another that a wider search found at its site. In 34, the form is of a sort that in HSE06 is almost never as stable as charge +1, except in Ga-rich films with no In. In 6, the form leaves a lasting rearrangement of the film. In 3, the form relaxes to another structure in HSE06.", "r²SCAN": -0.06}, {"member": "In:Ga:Zn = 4:2:3, cooled at 10 K/ps", "note": "Over 23 values, with a standard error of about 0.02. In 23, the form is of a sort that in HSE06 is almost never as stable as charge +1, except in Ga-rich films with no In. In 14, the form lies over another that a wider search found at its site. In 16, the form is shallow in r²SCAN, and may ionise in a larger cell. In 2, the form leaves a lasting rearrangement of the film.", "r²SCAN": -0.05}, {"member": "In:Ga:Zn = 2:1:2, cooled at 10 K/ps", "note": "Over 25 values, with a standard error of about 0.02. In 25, the form is of a sort that in HSE06 is almost never as stable as charge +1, except in Ga-rich films with no In. In 18, the form is shallow in r²SCAN, and may ionise in a larger cell. In 5, the form leaves a lasting rearrangement of the film. In 12, the form lies over another that a wider search found at its site. In 1, the form relaxes to another structure in HSE06.", "r²SCAN": -0.04}, {"member": "In:Ga:Zn = 2:1:3, cooled at 10 K/ps", "note": "Over 25 values, with a standard error of about 0.01. In 7, the form leaves a lasting rearrangement of the film. In 11, the form lies over another that a wider search found at its site. In 25, the form is of a sort that in HSE06 is almost never as stable as charge +1, except in Ga-rich films with no In. In 19, the form is shallow in r²SCAN, and may ionise in a larger cell. In 3, the form relaxes to another structure in HSE06.", "r²SCAN": -0.05}]}, {"quantity": "the mean over a film of the change from the perfect film in the number of the cell's O with an initial-state shift of over +0.8 eV at charge +1", "methods_and_checks": ["Plane-wave PAW DFT in VASP 6.6.1, with the potentials In_d, Ga_d_GW, Zn, O and H, at 450 eV, in a periodic amorphous cell of about 72 metal atoms, made self-consistent at the one k-point (¼, ¼, ¼). Each run begins with a rough one in PBEsol, which in a charged cell gives a BRMIX warning, as it starts from neutral atoms. Every run is a single point at a structure that r²SCAN relaxed in our DFT code, in a cell that a learned potential had quenched. A defect's structure is a minimum from a search about one site. It needn't be the lowest there, nor its charge the stable one. The cell has one defect for about 100 O, and a uniform background cancels any charge. Its O are matched to the perfect film's by the least movement, which also names any vacant site, and a distance from the defect is from the nearest of that site and its H. r²SCAN and LAK are meta-GGAs, and HSE06 is a screened hybrid. A shift is a core electron's binding energy, as XPS sees it, less its element's mean in the perfect cell. An initial-state shift has no hole, and is that of the depth of r²SCAN's 1s level, for the metals too. A shift with the hole comes from the cost in total energy of taking an electron from one atom's O 1s, In 3d, Ga 2p or Zn 2p shell and out of the cell, while the valence electrons relax, without spin, and the atoms and the other core electrons are held. That cost less the 1s level's depth is set against its mean over eight O, or two atoms of that metal, drawn at random from the perfect cell, and the difference is added to the initial-state shift. A defect's cell is aligned with the perfect one on the levels of the half of the atoms that lie furthest from the defect. The atoms described are any hydroxyl's O, the nearest metal to any H on metal and, where electrons are trapped, the nearby metal or pair of metals whose spheres gain most s electrons in r²SCAN. Beside an H, those must also match the metals that hold the electrons in our DFT code. If that leaves no O or no metal, the most changed one is added, which is that within 4 Å whose 1s level the defect moves most, up or down. In, Ga and Zn count as bonded to O within 2.65, 2.35 and 2.5 Å, and to H within 2.45, 2.2 and 2.25, and H to O within 1.3. An initial-state shift can have the wrong sign beside a defect: in our first 450 or so defects, r²SCAN's hole added 0.4 to 1.0 eV at a hydroxyl, and took 0.3 to 1.0 eV from a metal with trapped electrons, 0.2 ± 0.1 from a hydride's metal and 0.1 ± 0.2 from an O beside a vacancy. Beside a charged defect that was alone, with no free carriers, the shifts would be roughly 0.2 eV higher for each positive charge and lower for each negative one, which can be 100% of them, and that isn't added. The few drawn atoms leave the zero of the shifts with a hole unsure by about 0.04 eV, or 8% of a shift of 0.5 eV. In five defects' cells, a cutoff of 600 eV or four k-points moved r²SCAN's shifts by at most 0.01 eV, or 2% of their mean size. Between gases, such shifts were within about 5% of those of PySCF with all electrons, though each metal had only two or three gases. No larger cell was tried, and no second code has repeated a film. Against hydroxyls' measured O 1s shifts in eight crystalline hydroxides and oxyhydroxides, r²SCAN's were 14% (0.16 eV) off on average, mostly too small, which passes our bar of 25%. LAK's and HSE06's were 12% off. In amorphous InGaZnO₄, ZnGa₂O₄ and ZnAl₂O₄, seven separations of O 1s from a metal's line, less the same in that metal's own oxide, were 92% (0.23 eV) off in r²SCAN, which misses that bar, though the sources themselves scatter by 0.1 to 0.3 eV. The shifts of metal–metal bonds in GaSe and InSe had the right sign and were 33% too small, but are too few for a test. No shift at a vacancy or a hydride was checked. Sites with no such form, which can be most of them, give no value. Two sites that lead to one form count once, and a quantity is over those that have it in all its methods. The methods share their atoms, so they can agree on a difference that is only the sample's scatter."], "members": [{"member": "In:Ga:Zn = 2:1:0, cooled at 10 K/ps", "note": "Over 24 values, with a standard error of about 0.23. In 6, the form leaves a lasting rearrangement of the film. In 1, the form relaxes to another structure in HSE06.", "r²SCAN": 0.21}, {"member": "In:Ga:Zn = 2:1:1, cooled at 10 K/ps", "note": "Over 24 values, with a standard error of about 0.18. In 4, the form leaves a lasting rearrangement of the film.", "r²SCAN": 0.58}, {"member": "In:Ga:Zn = 4:2:3, cooled at 10 K/ps", "note": "Over 18 values, with a standard error of about 0.25. In 2, the form leaves a lasting rearrangement of the film.", "r²SCAN": -0.06}, {"member": "In:Ga:Zn = 2:1:2, cooled at 10 K/ps", "note": "Over 21 values, with a standard error of about 0.16. In 4, the form leaves a lasting rearrangement of the film. In 1, the form lies over another that a wider search found at its site.", "r²SCAN": -0.05}, {"member": "In:Ga:Zn = 2:1:3, cooled at 10 K/ps", "note": "Over 21 values, with a standard error of about 0.22. In 2, the form leaves a lasting rearrangement of the film.", "r²SCAN": 0.52}]}, {"quantity": "the mean over a film of the change from the perfect film in the number of the cell's O with an initial-state shift of over +0.8 eV at charge −1 (with two electrons trapped on metals)", "methods_and_checks": ["Plane-wave PAW DFT in VASP 6.6.1, with the potentials In_d, Ga_d_GW, Zn, O and H, at 450 eV, in a periodic amorphous cell of about 72 metal atoms, made self-consistent at the one k-point (¼, ¼, ¼). Each run begins with a rough one in PBEsol, which in a charged cell gives a BRMIX warning, as it starts from neutral atoms. Every run is a single point at a structure that r²SCAN relaxed in our DFT code, in a cell that a learned potential had quenched. A defect's structure is a minimum from a search about one site. It needn't be the lowest there, nor its charge the stable one. The cell has one defect for about 100 O, and a uniform background cancels any charge. Its O are matched to the perfect film's by the least movement, which also names any vacant site, and a distance from the defect is from the nearest of that site and its H. r²SCAN and LAK are meta-GGAs, and HSE06 is a screened hybrid. A shift is a core electron's binding energy, as XPS sees it, less its element's mean in the perfect cell. An initial-state shift has no hole, and is that of the depth of r²SCAN's 1s level, for the metals too. A shift with the hole comes from the cost in total energy of taking an electron from one atom's O 1s, In 3d, Ga 2p or Zn 2p shell and out of the cell, while the valence electrons relax, without spin, and the atoms and the other core electrons are held. That cost less the 1s level's depth is set against its mean over eight O, or two atoms of that metal, drawn at random from the perfect cell, and the difference is added to the initial-state shift. A defect's cell is aligned with the perfect one on the levels of the half of the atoms that lie furthest from the defect. The atoms described are any hydroxyl's O, the nearest metal to any H on metal and, where electrons are trapped, the nearby metal or pair of metals whose spheres gain most s electrons in r²SCAN. Beside an H, those must also match the metals that hold the electrons in our DFT code. If that leaves no O or no metal, the most changed one is added, which is that within 4 Å whose 1s level the defect moves most, up or down. In, Ga and Zn count as bonded to O within 2.65, 2.35 and 2.5 Å, and to H within 2.45, 2.2 and 2.25, and H to O within 1.3. An initial-state shift can have the wrong sign beside a defect: in our first 450 or so defects, r²SCAN's hole added 0.4 to 1.0 eV at a hydroxyl, and took 0.3 to 1.0 eV from a metal with trapped electrons, 0.2 ± 0.1 from a hydride's metal and 0.1 ± 0.2 from an O beside a vacancy. Beside a charged defect that was alone, with no free carriers, the shifts would be roughly 0.2 eV higher for each positive charge and lower for each negative one, which can be 100% of them, and that isn't added. The few drawn atoms leave the zero of the shifts with a hole unsure by about 0.04 eV, or 8% of a shift of 0.5 eV. In five defects' cells, a cutoff of 600 eV or four k-points moved r²SCAN's shifts by at most 0.01 eV, or 2% of their mean size. Between gases, such shifts were within about 5% of those of PySCF with all electrons, though each metal had only two or three gases. No larger cell was tried, and no second code has repeated a film. Against hydroxyls' measured O 1s shifts in eight crystalline hydroxides and oxyhydroxides, r²SCAN's were 14% (0.16 eV) off on average, mostly too small, which passes our bar of 25%. LAK's and HSE06's were 12% off. In amorphous InGaZnO₄, ZnGa₂O₄ and ZnAl₂O₄, seven separations of O 1s from a metal's line, less the same in that metal's own oxide, were 92% (0.23 eV) off in r²SCAN, which misses that bar, though the sources themselves scatter by 0.1 to 0.3 eV. The shifts of metal–metal bonds in GaSe and InSe had the right sign and were 33% too small, but are too few for a test. No shift at a vacancy or a hydride was checked. Sites with no such form, which can be most of them, give no value. Two sites that lead to one form count once, and a quantity is over those that have it in all its methods. The methods share their atoms, so they can agree on a difference that is only the sample's scatter."], "members": [{"member": "In:Ga:Zn = 2:1:0, cooled at 10 K/ps", "note": "Over 23 values, with a standard error of about 0.20. In 15, the form lies over another that a wider search found at its site. In 23, the form is of a sort that in HSE06 is almost never as stable as charge +1, except in Ga-rich films with no In. In 16, the form is shallow in r²SCAN, and may ionise in a larger cell. In 2, the form relaxes to another structure in HSE06. In 7, the form leaves a lasting rearrangement of the film.", "r²SCAN": -0.61}, {"member": "In:Ga:Zn = 2:1:1, cooled at 10 K/ps", "note": "Over 34 values, with a standard error of about 0.15. In 26, the form is shallow in r²SCAN, and may ionise in a larger cell. In 21, the form lies over another that a wider search found at its site. In 34, the form is of a sort that in HSE06 is almost never as stable as charge +1, except in Ga-rich films with no In. In 6, the form leaves a lasting rearrangement of the film. In 3, the form relaxes to another structure in HSE06.", "r²SCAN": -0.03}, {"member": "In:Ga:Zn = 4:2:3, cooled at 10 K/ps", "note": "Over 23 values, with a standard error of about 0.23. In 23, the form is of a sort that in HSE06 is almost never as stable as charge +1, except in Ga-rich films with no In. In 14, the form lies over another that a wider search found at its site. In 16, the form is shallow in r²SCAN, and may ionise in a larger cell. In 2, the form leaves a lasting rearrangement of the film.", "r²SCAN": -0.83}, {"member": "In:Ga:Zn = 2:1:2, cooled at 10 K/ps", "note": "Over 25 values, with a standard error of about 0.20. In 25, the form is of a sort that in HSE06 is almost never as stable as charge +1, except in Ga-rich films with no In. In 18, the form is shallow in r²SCAN, and may ionise in a larger cell. In 5, the form leaves a lasting rearrangement of the film. In 12, the form lies over another that a wider search found at its site. In 1, the form relaxes to another structure in HSE06.", "r²SCAN": -0.44}, {"member": "In:Ga:Zn = 2:1:3, cooled at 10 K/ps", "note": "Over 25 values, with a standard error of about 0.11. In 7, the form leaves a lasting rearrangement of the film. In 11, the form lies over another that a wider search found at its site. In 25, the form is of a sort that in HSE06 is almost never as stable as charge +1, except in Ga-rich films with no In. In 19, the form is shallow in r²SCAN, and may ionise in a larger cell. In 3, the form relaxes to another structure in HSE06.", "r²SCAN": 0.04}]}, {"quantity": "the mean over a film of the Zn 2p shift of a metal with a share of the trapped electrons at charge −1 (with two electrons trapped on metals), with the hole, in eV", "methods_and_checks": ["Plane-wave PAW DFT in VASP 6.6.1, with the potentials In_d, Ga_d_GW, Zn, O and H, at 450 eV, in a periodic amorphous cell of about 72 metal atoms, made self-consistent at the one k-point (¼, ¼, ¼). Each run begins with a rough one in PBEsol, which in a charged cell gives a BRMIX warning, as it starts from neutral atoms. Every run is a single point at a structure that r²SCAN relaxed in our DFT code, in a cell that a learned potential had quenched. A defect's structure is a minimum from a search about one site. It needn't be the lowest there, nor its charge the stable one. The cell has one defect for about 100 O, and a uniform background cancels any charge. Its O are matched to the perfect film's by the least movement, which also names any vacant site, and a distance from the defect is from the nearest of that site and its H. r²SCAN and LAK are meta-GGAs, and HSE06 is a screened hybrid. A shift is a core electron's binding energy, as XPS sees it, less its element's mean in the perfect cell. An initial-state shift has no hole, and is that of the depth of r²SCAN's 1s level, for the metals too. A shift with the hole comes from the cost in total energy of taking an electron from one atom's O 1s, In 3d, Ga 2p or Zn 2p shell and out of the cell, while the valence electrons relax, without spin, and the atoms and the other core electrons are held. That cost less the 1s level's depth is set against its mean over eight O, or two atoms of that metal, drawn at random from the perfect cell, and the difference is added to the initial-state shift. A defect's cell is aligned with the perfect one on the levels of the half of the atoms that lie furthest from the defect. The atoms described are any hydroxyl's O, the nearest metal to any H on metal and, where electrons are trapped, the nearby metal or pair of metals whose spheres gain most s electrons in r²SCAN. Beside an H, those must also match the metals that hold the electrons in our DFT code. If that leaves no O or no metal, the most changed one is added, which is that within 4 Å whose 1s level the defect moves most, up or down. In, Ga and Zn count as bonded to O within 2.65, 2.35 and 2.5 Å, and to H within 2.45, 2.2 and 2.25, and H to O within 1.3. An initial-state shift can have the wrong sign beside a defect: in our first 450 or so defects, r²SCAN's hole added 0.4 to 1.0 eV at a hydroxyl, and took 0.3 to 1.0 eV from a metal with trapped electrons, 0.2 ± 0.1 from a hydride's metal and 0.1 ± 0.2 from an O beside a vacancy. Beside a charged defect that was alone, with no free carriers, the shifts would be roughly 0.2 eV higher for each positive charge and lower for each negative one, which can be 100% of them, and that isn't added. The few drawn atoms leave the zero of the shifts with a hole unsure by about 0.04 eV, or 8% of a shift of 0.5 eV. In five defects' cells, a cutoff of 600 eV or four k-points moved r²SCAN's shifts by at most 0.01 eV, or 2% of their mean size. Between gases, such shifts were within about 5% of those of PySCF with all electrons, though each metal had only two or three gases. No larger cell was tried, and no second code has repeated a film. Against hydroxyls' measured O 1s shifts in eight crystalline hydroxides and oxyhydroxides, r²SCAN's were 14% (0.16 eV) off on average, mostly too small, which passes our bar of 25%. LAK's and HSE06's were 12% off. In amorphous InGaZnO₄, ZnGa₂O₄ and ZnAl₂O₄, seven separations of O 1s from a metal's line, less the same in that metal's own oxide, were 92% (0.23 eV) off in r²SCAN, which misses that bar, though the sources themselves scatter by 0.1 to 0.3 eV. The shifts of metal–metal bonds in GaSe and InSe had the right sign and were 33% too small, but are too few for a test. No shift at a vacancy or a hydride was checked. Sites with no such form, which can be most of them, give no value. Two sites that lead to one form count once, and a quantity is over those that have it in all its methods. The methods share their atoms, so they can agree on a difference that is only the sample's scatter."], "members": [{"member": "In:Ga:Zn = 2:1:1, cooled at 10 K/ps", "note": "Over 5 values, with a standard error of about 0.12. In 4, the form is shallow in r²SCAN, and may ionise in a larger cell. In 2, the form leaves a lasting rearrangement of the film. In 4, the form lies over another that a wider search found at its site. In 5, the form is of a sort that in HSE06 is almost never as stable as charge +1, except in Ga-rich films with no In. In 1, the form relaxes to another structure in HSE06.", "r²SCAN": 0.2, "LAK": 0.16, "HSE06": 0.15}, {"member": "In:Ga:Zn = 4:2:3, cooled at 10 K/ps", "note": "Over 5 values, with a standard error of about 0.10. In 5, the form is of a sort that in HSE06 is almost never as stable as charge +1, except in Ga-rich films with no In. In 4, the form is shallow in r²SCAN, and may ionise in a larger cell. In 4, the form lies over another that a wider search found at its site.", "r²SCAN": -0.07, "LAK": -0.13, "HSE06": -0.13}, {"member": "In:Ga:Zn = 2:1:2, cooled at 10 K/ps", "note": "Over 5 values, with a standard error of about 0.18. In 4, the form is shallow in r²SCAN, and may ionise in a larger cell. In 2, the form leaves a lasting rearrangement of the film. In 5, the form is of a sort that in HSE06 is almost never as stable as charge +1, except in Ga-rich films with no In. In 1, the form lies over another that a wider search found at its site.", "r²SCAN": 0.03, "LAK": -0.05, "HSE06": -0.03}, {"member": "In:Ga:Zn = 2:1:3, cooled at 10 K/ps", "note": "Over 9 values, with a standard error of about 0.11. In 8, the form is shallow in r²SCAN, and may ionise in a larger cell. In 6, the form lies over another that a wider search found at its site. In 9, the form is of a sort that in HSE06 is almost never as stable as charge +1, except in Ga-rich films with no In. In 1, the form relaxes to another structure in HSE06. In 2, the form leaves a lasting rearrangement of the film.", "r²SCAN": 0.04, "LAK": -0.04, "HSE06": -0.03}], "agreement": {"margin": 0.26, "all methods": {"on_each_member's_sign": {"agree": 0, "disagree": 0, "too_close_to_tell": 4}, "on_each_pair's_order": {"agree": 1, "disagree": 0, "too_close_to_tell": 5}}, "LAK against r²SCAN": {"on_each_member's_sign": {"agree": 0, "disagree": 0, "too_close_to_tell": 4}, "on_each_pair's_order": {"agree": 1, "disagree": 0, "too_close_to_tell": 5}, "mean_difference": -0.065, "mean_absolute_difference_as_percent_of_the_mean_size": null, "mean_absolute_difference_in_changes_between_members_as_percent_of_their_mean_size": null}, "HSE06 against r²SCAN": {"on_each_member's_sign": {"agree": 0, "disagree": 0, "too_close_to_tell": 4}, "on_each_pair's_order": {"agree": 1, "disagree": 0, "too_close_to_tell": 5}, "mean_difference": -0.06, "mean_absolute_difference_as_percent_of_the_mean_size": null, "mean_absolute_difference_in_changes_between_members_as_percent_of_their_mean_size": null}}}, {"quantity": "the mean over a film of the Zn 2p shift of the nearest metal to an H on metal at charge +1, with the hole, in eV", "methods_and_checks": ["Plane-wave PAW DFT in VASP 6.6.1, with the potentials In_d, Ga_d_GW, Zn, O and H, at 450 eV, in a periodic amorphous cell of about 72 metal atoms, made self-consistent at the one k-point (¼, ¼, ¼). Each run begins with a rough one in PBEsol, which in a charged cell gives a BRMIX warning, as it starts from neutral atoms. Every run is a single point at a structure that r²SCAN relaxed in our DFT code, in a cell that a learned potential had quenched. A defect's structure is a minimum from a search about one site. It needn't be the lowest there, nor its charge the stable one. The cell has one defect for about 100 O, and a uniform background cancels any charge. Its O are matched to the perfect film's by the least movement, which also names any vacant site, and a distance from the defect is from the nearest of that site and its H. r²SCAN and LAK are meta-GGAs, and HSE06 is a screened hybrid. A shift is a core electron's binding energy, as XPS sees it, less its element's mean in the perfect cell. An initial-state shift has no hole, and is that of the depth of r²SCAN's 1s level, for the metals too. A shift with the hole comes from the cost in total energy of taking an electron from one atom's O 1s, In 3d, Ga 2p or Zn 2p shell and out of the cell, while the valence electrons relax, without spin, and the atoms and the other core electrons are held. That cost less the 1s level's depth is set against its mean over eight O, or two atoms of that metal, drawn at random from the perfect cell, and the difference is added to the initial-state shift. A defect's cell is aligned with the perfect one on the levels of the half of the atoms that lie furthest from the defect. The atoms described are any hydroxyl's O, the nearest metal to any H on metal and, where electrons are trapped, the nearby metal or pair of metals whose spheres gain most s electrons in r²SCAN. Beside an H, those must also match the metals that hold the electrons in our DFT code. If that leaves no O or no metal, the most changed one is added, which is that within 4 Å whose 1s level the defect moves most, up or down. In, Ga and Zn count as bonded to O within 2.65, 2.35 and 2.5 Å, and to H within 2.45, 2.2 and 2.25, and H to O within 1.3. An initial-state shift can have the wrong sign beside a defect: in our first 450 or so defects, r²SCAN's hole added 0.4 to 1.0 eV at a hydroxyl, and took 0.3 to 1.0 eV from a metal with trapped electrons, 0.2 ± 0.1 from a hydride's metal and 0.1 ± 0.2 from an O beside a vacancy. Beside a charged defect that was alone, with no free carriers, the shifts would be roughly 0.2 eV higher for each positive charge and lower for each negative one, which can be 100% of them, and that isn't added. The few drawn atoms leave the zero of the shifts with a hole unsure by about 0.04 eV, or 8% of a shift of 0.5 eV. In five defects' cells, a cutoff of 600 eV or four k-points moved r²SCAN's shifts by at most 0.01 eV, or 2% of their mean size. Between gases, such shifts were within about 5% of those of PySCF with all electrons, though each metal had only two or three gases. No larger cell was tried, and no second code has repeated a film. Against hydroxyls' measured O 1s shifts in eight crystalline hydroxides and oxyhydroxides, r²SCAN's were 14% (0.16 eV) off on average, mostly too small, which passes our bar of 25%. LAK's and HSE06's were 12% off. In amorphous InGaZnO₄, ZnGa₂O₄ and ZnAl₂O₄, seven separations of O 1s from a metal's line, less the same in that metal's own oxide, were 92% (0.23 eV) off in r²SCAN, which misses that bar, though the sources themselves scatter by 0.1 to 0.3 eV. The shifts of metal–metal bonds in GaSe and InSe had the right sign and were 33% too small, but are too few for a test. No shift at a vacancy or a hydride was checked. Sites with no such form, which can be most of them, give no value. Two sites that lead to one form count once, and a quantity is over those that have it in all its methods. The methods share their atoms, so they can agree on a difference that is only the sample's scatter."], "members": [{"member": "In:Ga:Zn = 2:1:1, cooled at 10 K/ps", "note": "Over 7 values, with a standard error of about 0.09. In 1, the form leaves a lasting rearrangement of the film.", "r²SCAN": 0.42, "LAK": 0.44, "HSE06": 0.43}, {"member": "In:Ga:Zn = 4:2:3, cooled at 10 K/ps", "note": "Over 4 values, with a standard error of about 0.05. In 1, the form leaves a lasting rearrangement of the film.", "r²SCAN": 0.39, "LAK": 0.39, "HSE06": 0.39}, {"member": "In:Ga:Zn = 2:1:2, cooled at 10 K/ps", "note": "Over 8 values, with a standard error of about 0.09. In 2, the form leaves a lasting rearrangement of the film. In 1, the form lies over another that a wider search found at its site.", "r²SCAN": 0.4, "LAK": 0.37, "HSE06": 0.39}, {"member": "In:Ga:Zn = 2:1:3, cooled at 10 K/ps", "note": "Over 10 values, with a standard error of about 0.08. In 1, the form leaves a lasting rearrangement of the film.", "r²SCAN": 0.32, "LAK": 0.29, "HSE06": 0.32}], "agreement": {"margin": 0.13, "all methods": {"on_each_member's_sign": {"agree": 4, "disagree": 0}, "on_each_pair's_order": {"agree": 0, "disagree": 0, "too_close_to_tell": 6}}, "LAK against r²SCAN": {"on_each_member's_sign": {"agree": 4, "disagree": 0}, "on_each_pair's_order": {"agree": 0, "disagree": 0, "too_close_to_tell": 6}, "mean_difference": -0.01, "mean_absolute_difference_as_percent_of_the_mean_size": 5.2, "mean_absolute_difference_in_changes_between_members_as_percent_of_their_mean_size": null}, "HSE06 against r²SCAN": {"on_each_member's_sign": {"agree": 4, "disagree": 0}, "on_each_pair's_order": {"agree": 0, "disagree": 0, "too_close_to_tell": 6}, "mean_difference": 0.0, "mean_absolute_difference_as_percent_of_the_mean_size": 1.3, "mean_absolute_difference_in_changes_between_members_as_percent_of_their_mean_size": null}}}, {"quantity": "the mean over a film of the Zn 2p shift of the nearest metal to an H on metal at charge −1 (with two electrons trapped on metals), with the hole, in eV", "methods_and_checks": ["Plane-wave PAW DFT in VASP 6.6.1, with the potentials In_d, Ga_d_GW, Zn, O and H, at 450 eV, in a periodic amorphous cell of about 72 metal atoms, made self-consistent at the one k-point (¼, ¼, ¼). Each run begins with a rough one in PBEsol, which in a charged cell gives a BRMIX warning, as it starts from neutral atoms. Every run is a single point at a structure that r²SCAN relaxed in our DFT code, in a cell that a learned potential had quenched. A defect's structure is a minimum from a search about one site. It needn't be the lowest there, nor its charge the stable one. The cell has one defect for about 100 O, and a uniform background cancels any charge. Its O are matched to the perfect film's by the least movement, which also names any vacant site, and a distance from the defect is from the nearest of that site and its H. r²SCAN and LAK are meta-GGAs, and HSE06 is a screened hybrid. A shift is a core electron's binding energy, as XPS sees it, less its element's mean in the perfect cell. An initial-state shift has no hole, and is that of the depth of r²SCAN's 1s level, for the metals too. A shift with the hole comes from the cost in total energy of taking an electron from one atom's O 1s, In 3d, Ga 2p or Zn 2p shell and out of the cell, while the valence electrons relax, without spin, and the atoms and the other core electrons are held. That cost less the 1s level's depth is set against its mean over eight O, or two atoms of that metal, drawn at random from the perfect cell, and the difference is added to the initial-state shift. A defect's cell is aligned with the perfect one on the levels of the half of the atoms that lie furthest from the defect. The atoms described are any hydroxyl's O, the nearest metal to any H on metal and, where electrons are trapped, the nearby metal or pair of metals whose spheres gain most s electrons in r²SCAN. Beside an H, those must also match the metals that hold the electrons in our DFT code. If that leaves no O or no metal, the most changed one is added, which is that within 4 Å whose 1s level the defect moves most, up or down. In, Ga and Zn count as bonded to O within 2.65, 2.35 and 2.5 Å, and to H within 2.45, 2.2 and 2.25, and H to O within 1.3. An initial-state shift can have the wrong sign beside a defect: in our first 450 or so defects, r²SCAN's hole added 0.4 to 1.0 eV at a hydroxyl, and took 0.3 to 1.0 eV from a metal with trapped electrons, 0.2 ± 0.1 from a hydride's metal and 0.1 ± 0.2 from an O beside a vacancy. Beside a charged defect that was alone, with no free carriers, the shifts would be roughly 0.2 eV higher for each positive charge and lower for each negative one, which can be 100% of them, and that isn't added. The few drawn atoms leave the zero of the shifts with a hole unsure by about 0.04 eV, or 8% of a shift of 0.5 eV. In five defects' cells, a cutoff of 600 eV or four k-points moved r²SCAN's shifts by at most 0.01 eV, or 2% of their mean size. Between gases, such shifts were within about 5% of those of PySCF with all electrons, though each metal had only two or three gases. No larger cell was tried, and no second code has repeated a film. Against hydroxyls' measured O 1s shifts in eight crystalline hydroxides and oxyhydroxides, r²SCAN's were 14% (0.16 eV) off on average, mostly too small, which passes our bar of 25%. LAK's and HSE06's were 12% off. In amorphous InGaZnO₄, ZnGa₂O₄ and ZnAl₂O₄, seven separations of O 1s from a metal's line, less the same in that metal's own oxide, were 92% (0.23 eV) off in r²SCAN, which misses that bar, though the sources themselves scatter by 0.1 to 0.3 eV. The shifts of metal–metal bonds in GaSe and InSe had the right sign and were 33% too small, but are too few for a test. No shift at a vacancy or a hydride was checked. Sites with no such form, which can be most of them, give no value. Two sites that lead to one form count once, and a quantity is over those that have it in all its methods. The methods share their atoms, so they can agree on a difference that is only the sample's scatter."], "members": [{"member": "In:Ga:Zn = 2:1:1, cooled at 10 K/ps", "note": "Over 13 values, with a standard error of about 0.08. In 9, the form is shallow in r²SCAN, and may ionise in a larger cell. In 13, the form is of a sort that in HSE06 is almost never as stable as charge +1, except in Ga-rich films with no In. In 2, the form leaves a lasting rearrangement of the film. In 8, the form lies over another that a wider search found at its site.", "r²SCAN": 0.01, "LAK": -0.01, "HSE06": -0.01}, {"member": "In:Ga:Zn = 4:2:3, cooled at 10 K/ps", "note": "Over 8 values, with a standard error of about 0.07. In 6, the form is shallow in r²SCAN, and may ionise in a larger cell. In 5, the form lies over another that a wider search found at its site. In 8, the form is of a sort that in HSE06 is almost never as stable as charge +1, except in Ga-rich films with no In.", "r²SCAN": -0.09, "LAK": -0.11, "HSE06": -0.13}, {"member": "In:Ga:Zn = 2:1:2, cooled at 10 K/ps", "note": "Over 7 values, with a standard error of about 0.07. In 7, the form is of a sort that in HSE06 is almost never as stable as charge +1, except in Ga-rich films with no In. In 3, the form lies over another that a wider search found at its site. In 3, the form is shallow in r²SCAN, and may ionise in a larger cell."}, {"member": "In:Ga:Zn = 2:1:3, cooled at 10 K/ps", "note": "Over 12 values, with a standard error of about 0.09. In 3, the form leaves a lasting rearrangement of the film. In 5, the form lies over another that a wider search found at its site. In 12, the form is of a sort that in HSE06 is almost never as stable as charge +1, except in Ga-rich films with no In. In 9, the form is shallow in r²SCAN, and may ionise in a larger cell. In 1, the form relaxes to another structure in HSE06.", "r²SCAN": 0.17, "LAK": 0.13, "HSE06": 0.14}]}]}